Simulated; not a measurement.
{"formula": "FeSe2", "space_group": "Pnnm", "property": "point defect", "of": {"defect": "P on Se's site"}, "method": {"name": "r²SCAN supercell at one k-point, searched from several starting structures in PBEsol, corrected for its size, and set against HSE06's band edges", "program": "VASP 6.6.1, with our DFT code for the band edges and the permittivity, and pydefect 0.10.1 for the correction", "known_error": "Twenty-four acceptors' levels were 0.26 eV from measured ones on average, and mostly too deep; formation energies were 0.5 eV off for Schottky and Frenkel pairs, nearly all in halides, and a like calculation of neutral oxygen vacancies was 0.8 eV off."}, "notes": ["Charges from +1 to −1 were calculated, in a supercell of 48 atoms whose images lie 9.6 Å apart. There, at one mean-value k-point, away from Γ, VASP relaxed nine defect structures with PBEsol, and then, with r²SCAN, the best at each charge that the defect held. A relaxation stops, often at its first step in the second functional, once it is predicted to gain under 4 meV more in the first or 8 meV in the second, and that gain is counted. One that runs out of steps may have up to 50 meV left. The size correction (after Kumagai and Oba) uses a static permittivity of 18 to 27 by axis.", "This method has missed carriers that trap themselves on low-spin Co in its oxides, so it may miss one on Fe here, and a level near a band edge may in truth be deeper.", "Only the nearest neighbours are listed, so longer bonds may be left out. HSE06 may make the gap of a non-magnetic compound of Fe far too wide, as it does pyrite's by over 1 eV, so levels may lie nearer one edge or both than is given. The edges' error also passes into the formation energies of charged states, and of those with a shallow or localised carrier."], "caution": "Some of these results are doubtful; see the notes after them.", "structure": {"cell": {"a": 4.783, "b": 5.759, "c": 3.583}, "sites": [["Fe", "2a", 0, 0, 0], ["Se", "4g", 0.2133, 0.3697, 0]], "relaxed_in": "r²SCAN", "starting_structure": "a measured one from the Crystallography Open Database"}, "values": {"host_band_gap_eV": 1.59, "stable_charges": [0, -1], "further_charges_may_be_stable": true, "transition_levels": [{"charges": "0/-1", "above_valence_band_eV": 0.73, "below_conduction_band_eV": 0.86}], "formation_energy_with_fermi_level_at_valence_band_top_eV": {"0": 0.6, "-1": 1.33}, "formation_energy_with_fermi_level_in_mid_gap_eV": 0.54, "growth_for_these_energies": {"favours_the_defect": "most", "chemical_potentials_from_elements_at_0_K_eV": {"P": -0.34, "Se": 0.0}, "in_equilibrium_with": ["the phases into which the crystal would decompose, in its place", "elemental Se", "solid Fe₄Se₅ from our own calculations", "solid FePSe₃"]}, "unpaired_electrons": {"0": 1, "-1": 0}, "capture_of_a_carrier": {"charge_before": 0, "captures": "electron", "zero_phonon_line_eV": 0.86, "relaxation_energy_eV": 0.3, "mean_phonon_energy_meV": 31, "huang_rhys_factor": 9.6, "classical_barrier_to_nonradiative_capture_eV": 0.27, "emission_peak_if_radiative_eV": 0.56, "emission_width_at_300_K_eV": 0.31}}, "ground_state": {"method": "r²SCAN", "program": "our DFT code", "energy_above_hull_meV_per_atom": 21, "magnetic_order": "none"}, "notes_on_the_results": {"notes": ["Aligned by the mean electrostatic potential, HSE06's valence-band top lies 0.50 eV below r²SCAN's, and its conduction-band bottom 0.34 eV above r²SCAN's, whose gap is 0.76 eV with the supercell's settings. Unless it is said below, a deep level stays put while those edges move, so its depth changes by that edge's shift.", "It isn't clear whether one of its orbitals shifts with a band edge from r²SCAN to HSE06, which leaves its donor level (between 1.26 and 1.59 eV below the conduction-band bottom) unsettled.", "At a charge of −1, it has 3 Fe at 2.32 Å and 1 Se at 2.41 Å, where Se had 3 Fe at 2.37 Å and 1 Se at 2.53 Å. At a charge of 0, with one unpaired electron and 77% of the atoms' spin on two Fe, it has 3 Fe at 2.26 to 2.30 Å and 1 Se at 2.39 Å, where Se had 3 Fe at 2.37 Å and 1 Se at 2.53 Å. At a charge of +1, it has 3 Fe at 2.21 to 2.28 Å and 1 Se at 2.37 Å, where Se had 3 Fe at 2.37 Å and 1 Se at 2.53 Å.", "These energies put the crystal 21 meV per atom above its competing phases of other formulas, which is within the functional's error, so it is taken as level with them, which narrows the chemical potentials' range or fixes them.", "At a charge of 0 the defect can capture an electron from the conduction-band bottom, which frees 0.86 eV. The atoms then move, by 1.9 amu^½ Å in mass-weighted distance, and give 0.30 eV to phonons, so the emission peaks at 0.56 eV. Of that relaxation, 0.02 eV is the correction for the cell's size, mostly for the ions' polarisation beyond it. The motion and its forces are only those within the cell. By the forces that set off that motion, the phonons' mean energy is 31 meV, and so the Huang–Rhys factor is 9.6. That makes the band 0.23 eV wide at half its height in the cold, and 0.31 eV at 300 K. The two states' parabolas cross 0.27 eV up, which is the classical barrier to capture without light. Any error in HSE06's gap passes into these energies. Stiff modes rule the phonons' mean energy, so the Huang–Rhys factor is a lower bound. In our tests in GaN, this method's emission peaks were 0.15 to 0.9 eV too low.", "The energy at a charge of +1 turns on whether one of its orbitals shifts with a band edge from r²SCAN to HSE06, so neither that nor its levels are settled. Whether a charge more positive than 0 is stable isn't known, since that turns on an energy that this method can't give.", "These numbers aren't settled, and are only for information. With the Fermi level at the valence-band top, the formation energy came out at 0.27 eV at a charge of +1. Counted from the valence-band top, the runs put the level (+1/0) at 0.33 eV.", "With the Fermi level less than 0.26 eV below the conduction-band bottom its energy is below zero, so it would form until it had pushed the Fermi level back.", "The remaining notes are on the crystal's structure and ground state.", "At its size, the gap in r²SCAN is typically 20 to 40% too narrow, by our tests, and can be under half the real one."]}, "run_times": {"this_property": ["Our DFT code, r²SCAN single point (6 atoms, 90 k-points): 5 s on 4 vCPUs (AMD EPYC).", "Our DFT code, HSE06 single point with band energies (6 atoms, 192 k-points, bands at 8 k-points): 1.9 min on 16 vCPUs (AMD EPYC).", "Our DFT code, r²SCAN single point with band energies (6 atoms, 250 k-points, bands at 4 k-points): 8 s on 4 vCPUs (AMD EPYC).", "Our DFT code, r²SCAN DFPT Γ-point phonons, permittivity and Born charges with their ground state (6 atoms, 240 k-points, further k-points of its own for the field's response): 24 s on 16 vCPUs (AMD EPYC).", "pydefect, finite-size charge corrections, 10 runs: 2 to 3 s each on 4 vCPUs (AMD EPYC), summing to 21 s.", "Its runs, timed or not, include those on the perfect crystal, and any on an element, but not those behind its hull of competing phases."]}}